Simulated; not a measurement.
{"formula": "Ca5P8", "space_group": "C2/m", "property": "phonon spectrum", "method": {"name": "harmonic phonons by finite displacements in r²SCAN", "program": "The DFT code for the forces and phonopy 4.13 for the interpolation, with our own scripts for the force constants and sums", "known_error": "In our tests of r²SCAN on insulators without moments, the highest optical frequency at Γ, without any longitudinal shift, was typically 1.3% from the measured one (91 crystals) and the entropy at 298 K 1.2% (62), with nine in ten within about 6 and 4%, but one soft polar mode was 30% too low."}, "notes": ["The force constants are from frozen waves at 6 distinct wavevectors, on a superlattice that is at least 13 Å across.", "The LO–TO splitting is from Born charges and ε∞ found by perturbation theory with r²SCAN.", "The optical frequencies at Γ are without the shift of the longitudinal modes.", "The sums over the modes are given whether or not the crystal survives to each temperature, and leave out anharmonicity and thermal expansion.", "An instability between the calculated wavevectors could be missed, as could a weak one to a uniform strain.", "The Debye temperature is that of a Debye spectrum with the same mean frequency, and can lie far from the usual one, which rests on the sound waves.", "The dispersion's lines are in the reciprocal axes of the conventional cell, and run from Γ up to the wave that doubles the primitive cell. A point with * is interpolated, which is least sure for the lowest branches, and can make a real mode imaginary. At ζ = 0 the longitudinal modes have their shift for that direction.", "Wavevectors q are in the reciprocal axes of the conventional cell. After ≡ comes the shortest equivalent one.", "The remaining notes are on the crystal's structure and ground state.", "The gap in r²SCAN is typically 20 to 30% too narrow, by our tests."], "values": {"has_imaginary_modes": false, "highest_frequency_cm-1": 497, "optical_frequencies_at_gamma_cm-1": [90, 123, 137, 143, 148, 149, 160, 161, 172, 177, 180, 181, 185, 191, 195, 198, 221, 227, 233, 247, 249, 256, 257, 260, 268, 272, 277, 278, 298, 337, 370, 430, 453, 457, 467, 467], "highest_longitudinal_frequency_at_gamma_cm-1": 497, "frequencies_at_zone_boundary_cm-1": {"q = (1, 0, 0) ≡ (0, 1, 0)": [74, 99, 100, 103, 107, 122, 123, 139, 140, 146, 165, 166, 178, 179, 182, 186, 196, 207, 212, 227, 231, 231, 235, 250, 254, 256, 263, 269, 271, 278, 279, 285, 342, 372, 431, 451, 478, 481, 488], "q = (0, 0, 1/2)": [79, 85, 93, 98, 121, 124, 132, 142, 143, 153, 154, 156, 159, 186, 187, 189, 192, 195, 209, 218, 222, 228, 239, 245, 252, 266, 267, 268, 273, 279, 309, 320, 337, 381, 430, 454, 455, 465, 468], "q = (1/2, 1/2, 0)": [85, 90, 102, 103, 121, 125, 134, 140, 149, 154, 160, 162, 168, 170, 174, 189, 196, 203, 208, 223, 227, 240, 243, 247, 251, 256, 264, 269, 274, 276, 284, 288, 338, 373, 430, 461, 467, 476, 493], "q = (1, 0, 1/2) ≡ (0, 1, 1/2)": [85, 101, 107, 119, 121, 123, 123, 131, 135, 141, 152, 166, 168, 185, 187, 188, 193, 202, 215, 218, 230, 235, 240, 241, 244, 259, 264, 273, 276, 280, 283, 292, 337, 372, 430, 469, 473, 475, 480], "q = (1/2, 1/2, 1/2)": [86, 99, 101, 104, 110, 116, 121, 129, 139, 147, 157, 164, 176, 178, 182, 195, 205, 213, 214, 221, 224, 231, 241, 242, 247, 256, 268, 270, 272, 277, 282, 291, 341, 370, 430, 455, 476, 482, 484]}, "dispersion_cm-1": {"(ζ, 0, 0)": {"ζ = 0": [0, 0, 0, 100, 123, 137, 146, 148, 149, 160, 161, 172, 177, 181, 181, 185, 195, 198, 198, 221, 233, 238, 247, 249, 256, 257, 260, 268, 272, 278, 292, 307, 337, 371, 430, 453, 457, 467, 494], "ζ = 1/2*": [86, 98, 101, 101, 120, 125, 134, 140, 149, 149, 153, 157, 165, 173, 185, 194, 202, 205, 206, 221, 224, 239, 242, 246, 249, 257, 263, 270, 272, 275, 284, 292, 338, 374, 430, 460, 469, 475, 493], "ζ = 1": [74, 99, 100, 103, 107, 122, 123, 139, 140, 146, 165, 166, 178, 179, 182, 186, 196, 207, 212, 227, 231, 231, 235, 250, 254, 256, 263, 269, 271, 278, 279, 285, 342, 372, 431, 451, 478, 481, 488]}, "(0, ζ, 0)": {"ζ = 0": [0, 0, 0, 90, 123, 137, 143, 148, 150, 160, 164, 172, 177, 180, 181, 191, 195, 195, 198, 227, 232, 233, 247, 249, 256, 258, 260, 272, 277, 278, 291, 298, 337, 370, 430, 453, 467, 467, 487], "ζ = 1/2*": [45, 59, 90, 92, 112, 127, 133, 136, 147, 157, 163, 168, 174, 177, 183, 189, 189, 210, 215, 225, 229, 239, 239, 249, 250, 258, 262, 270, 271, 278, 289, 291, 340, 371, 431, 452, 472, 475, 487], "ζ = 1": [74, 99, 100, 103, 107, 122, 123, 139, 140, 146, 165, 166, 178, 179, 182, 186, 196, 207, 212, 227, 231, 231, 235, 250, 254, 256, 263, 269, 271, 278, 279, 285, 342, 372, 431, 451, 478, 481, 488]}, "(0, 0, ζ)": {"ζ = 0": [0, 0, 0, 92, 123, 137, 146, 148, 149, 160, 161, 173, 177, 181, 183, 185, 191, 195, 198, 221, 233, 235, 247, 249, 257, 260, 268, 272, 272, 277, 278, 328, 337, 381, 430, 453, 457, 467, 467], "ζ = 1/4*": [47, 49, 76, 92, 122, 128, 140, 145, 147, 150, 152, 163, 181, 183, 187, 189, 195, 201, 207, 214, 222, 229, 238, 246, 256, 261, 269, 272, 272, 279, 295, 326, 337, 381, 430, 453, 456, 466, 468], "ζ = 1/2": [79, 85, 93, 98, 121, 124, 132, 142, 143, 153, 154, 156, 159, 186, 187, 189, 192, 195, 209, 218, 222, 228, 239, 245, 252, 266, 267, 268, 273, 279, 309, 320, 337, 381, 430, 454, 455, 465, 468]}}, "density_of_states": {"bin_width_cm-1": 25, "percent_of_modes": [0, 0, 1, 5, 8, 9, 10, 9, 9, 10, 12, 7, 1, 3, 2, 0, 0, 3, 6, 4]}, "mean_frequency_cm-1": 236, "mean_frequency_by_element_cm-1": {"Ca": 174, "P": 274}, "debye_temperature_of_the_mean_frequency_K": 452, "widest_gap_cm-1": 49, "branch_groups": [{"branches": 32, "range_cm-1": [0, 328], "kinetic_energy_percent": {"P": 53, "Ca": 47}}, {"branches": 1, "range_cm-1": [335, 342], "kinetic_energy_percent": {"P": 97}}, {"branches": 1, "range_cm-1": [369, 381], "kinetic_energy_percent": {"P": 99}}, {"branches": 1, "range_cm-1": [430, 431], "kinetic_energy_percent": {"P": 100}}, {"branches": 4, "range_cm-1": [451, 497], "kinetic_energy_percent": {"P": 99}}], "zero_point_energy_meV_per_atom": 43.8, "vibrational_free_energy_meV_per_atom": {"50 K": 44, "100 K": 42, "200 K": 29, "298 K": 6, "600 K": -104, "1000 K": -307}, "vibrational_entropy_J_per_K_mol_atoms": {"50 K": 1.5, "100 K": 6.8, "200 K": 17.8, "298 K": 26.1, "600 K": 42.4, "1000 K": 54.9}, "isochoric_heat_capacity_J_per_K_mol_atoms": {"50 K": 4.0, "100 K": 11.8, "200 K": 19.4, "298 K": 22.1, "600 K": 24.2, "1000 K": 24.7}, "isochoric_specific_heat_at_298_K_J_per_g_K": 0.641, "mean_on_site_force_constant_N_per_m": {"Ca": 80, "P": 162}, "rms_displacement_along_one_axis_at_298_K_Å": {"Ca": 0.099, "P": 0.084}, "rms_displacement_along_one_axis_at_0_K_Å": {"Ca": 0.053, "P": 0.05}, "rms_displacement_by_axis_at_298_K_Å": {"Ca": {"a": 0.101, "b": 0.094, "c": 0.104}, "P": {"a": 0.083, "b": 0.084, "c": 0.086}}}, "structure": {"cell": {"a": 6.911, "b": 11.901, "c": 7.487, "beta": 108.2}, "sites": [["Ca", "2a", 0, 0, 0], ["Ca", "4g", 0, 0.325, 0], ["Ca", "4h", 0, 0.1654, 0.5], ["P", "4i", 0.2784, 0, 0.7422], ["P", "4i", 0.4475, 0, 0.3366], ["P", "8j", 0.2315, 0.3476, 0.7401]], "relaxed_in": "r²SCAN", "starting_structure": "a calculated one from the Materials Project"}, "ground_state": {"method": "r²SCAN", "program": "dft", "energy_above_hull_meV_per_atom": 0, "magnetic_order": "none"}, "notes_on_the_results": {"notes": ["The zone's boundary is listed only where a wave doubles the cell. The softest mode there has 65% of its kinetic energy on Ca and 35% on P. Ca moves furthest."]}, "run_times": {"this_property": ["r²SCAN single point (13 atoms, 128 k-points): 31 s on 4 vCPUs (AMD EPYC).", "r²SCAN single point, 105 runs: from 9 s (13 atoms, 128 k-points) to 37 s (26 atoms, 64 k-points) on 16 vCPUs (AMD EPYC), summing to 35 min.", "r²SCAN DFPT permittivity and Born charges with their ground state (13 atoms, 84 k-points, further k-points of its own for the field's response): 34 s on 16 vCPUs (Intel Xeon).", "phonopy, phonon spectrum and thermal properties from given force constants (13 atoms): 4 s on 4 vCPUs (AMD EPYC).", "phonopy, phonon density of states from given force constants (13 atoms): 2 s on 4 vCPUs (AMD EPYC).", "phonopy, phonon dispersion from given force constants (13 atoms): 2 s on 4 vCPUs (AMD EPYC).", "Together these used 9.5 vCPU-hours."]}}